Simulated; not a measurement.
{"formula": "Ti5Fe6Al", "space_group": "Immm", "property": "Bader charges", "method": {"name": "r²SCAN, with Bader's analysis of the density", "program": "our DFT code", "known_error": "In our tests on over 100 crystals, our DFT code's and VASP's mean charges of an element differed by 0.01 e in the median, and by about 0.3 e at most, in perchlorates, where our DFT code's match a calculation with all the electrons."}, "notes": ["Sites are numbered by element in the order of the structure's list, and are given only where an element's atoms differ by 0.05 e or more.", "A Bader charge is not an oxidation state: in a salt it's usually smaller, and in an alloy it also counts how the atoms share the space.", "Our own script averages the atoms' charges, and gives any maximum of the density on a bond between two like atoms of a non-metal or metalloid to those atoms.", "Electrons between the atoms, as in an electride, count as an atom's unless the density has a maximum there.", "The remaining notes are on the crystal's structure and ground state.", "r²SCAN puts the magnetic metals Cr, Fe and Co too low in energy beside many of their compounds, so one that has been made can seem unstable, most of all where that element is among its competing phases."], "values": {"mean_charges_e": {"Ti": 1.3, "Fe": -1.36, "Al": 1.67}, "charges_of_unlike_sites_e": {"Fe1": -1.45, "Fe2": -1.32}, "mean_basin_volumes_Å3": {"Ti": 9.2, "Fe": 16.1, "Al": 6.5}}, "structure": {"cell": {"a": 4.122, "b": 5.844, "c": 12.384}, "sites": [["Ti", "2a", 0, 0, 0], ["Ti", "4i", 0, 0, 0.3395], ["Ti", "4j", 0.5, 0, 0.1684], ["Fe", "4h", 0, 0.2551, 0.5], ["Fe", "8l", 0, 0.248, 0.168], ["Al", "2d", 0.5, 0, 0.5]], "relaxed_in": "r²SCAN", "starting_structure": "a calculated one from the Alexandria database"}, "ground_state": {"method": "r²SCAN", "program": "our DFT code", "energy_above_hull_meV_per_atom": 19, "magnetic_order": "none"}, "run_times": {"this_property": ["Our DFT code, r²SCAN single point with Bader charges (12 atoms, 576 k-points): 45 s on 4 vCPUs (AMD EPYC)."]}}